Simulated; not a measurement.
{"formula": "MgAuF5", "space_group": "P-1", "property": "refractive index and optical absorption", "method": {"name": "r²SCAN by independent particles, moved to HSE06's gap, without excitons, local fields, phonons or spin–orbit coupling", "program": "dft", "known_error": "In our tests on 54 crystals with direct gaps over 1.2 eV, it missed the refractive index measured below the gap by 3% on average, while Abbe numbers were about a quarter too high, and absorption near the edge was often only half the measured."}, "notes": ["If p, d or f levels of Au form a band edge, spin–orbit coupling mixes them, which can brighten a weak or forbidden transition, though not one that parity forbids, and can shrink the spread between polarisations.", "If this gap lies between the filled and the empty d levels of Au, excitations within that shell can absorb light far below it.", "The onsets share the error of HSE06's gap. In our one test on a compound with trivalent Cu, Ag or Au, the mixed-valent AgO, HSE06's gap was a few tenths of an eV narrower than the measured one, though it often overstates other metals' gaps between d levels.", "Coordinates of k are in the reciprocal axes of the conventional cell.", "The remaining notes are on the crystal's structure and ground state.", "In our tests on compounds of Rh, Ir, Pd, Pt or Au with oxygen or a halogen, the gap in r²SCAN was typically 30 to 50% narrower than HSE06's, which may itself be too wide."], "values": {"refractive_index_at_long_wavelengths": 1.6, "electronic_permittivity": 2.56, "refractive_index_at_589_nm": 1.62, "refractive_index_at_589_nm_by_polarisation": {"at 46° from a": 1.45, "nearly perpendicular to the ab plane": 1.69, "at 27° from b": 1.71}, "birefringence_at_long_wavelengths": 0.236, "birefringence_at_589_nm": 0.259, "abbe_number": 36, "onset_of_direct_absorption_at_1_per_μm_eV": 4.58, "onset_above_band_gap_eV": 0.13, "onset_of_direct_absorption_at_10_per_μm_eV": 5.01, "direct_absorption_at_589_nm_per_μm": 0, "efficiency_of_an_ideal_solar_cell_0.5_μm_thick_by_direct_absorption_percent": 0.0}, "structure": {"cell": {"a": 3.807, "b": 4.985, "c": 5.4, "alpha": 91.22, "beta": 97.67, "gamma": 109.53}, "sites": [["Mg", "1a", 0, 0, 0], ["Au", "1g", 0, 0.5, 0.5], ["F", "1d", 0.5, 0, 0], ["F", "2i", 0.14, 0.3629, 0.8157], ["F", "2i", 0.1842, 0.2353, 0.3363]], "relaxed_in": "r²SCAN", "starting_structure": "a calculated one, made by putting other elements into a structure from the Materials Project or the Crystallography Open Database and relaxing it with the learned potential PET-OMat"}, "ground_state": {"method": "r²SCAN", "program": "dft", "energy_above_hull_meV_per_atom": 17, "magnetic_order": "none"}, "notes_on_the_results": {"notes": ["Every transition is moved up by 1.68 eV, which makes the least direct gap 4.52 eV, as in HSE06. The band gap in HSE06 is 4.45 eV, and without phonons nothing is absorbed between the two.", "The transition across r²SCAN's least direct gap, at the zone-boundary point k = (−0.5, 0.5, 0.5), is forbidden or nearly so: its Kane energy 2|p|²/m is under 0.01 eV. No transition at that point up to 3.0 eV higher has a mean Kane energy of 1 eV.", "Some polarisation reaches 1 per μm at 4.53 eV, and at 4.84 eV all of them do, a spread of 0.31 eV. The first polarisation lies at 33° from c and the last at 36° from a, 80° apart.", "Up to 12 eV, the mean ε₂, smoothed by 0.1 eV, has peaks of 1.3 at 5.2 eV, 2.2 at 6.8 eV and 6.7 at 8.2 eV.", "In hindsight, the test on AgO probably shows no error of HSE06's."]}, "run_times": {"this_property": ["HSE06 single point with band energies (7 atoms, 96 k-points, bands at 4 k-points): 12 s on 16 vCPUs (AMD EPYC).", "r²SCAN single point with independent-particle optics (7 atoms, 192 k-points, 48-point k-mesh for the optics, 54 bands, k·p interpolation between the k-points): 25 s on 4 vCPUs (AMD EPYC).", "r²SCAN single point with independent-particle optics (7 atoms, 192 k-points, 1 k-point for the optics, 12 empty bands): 12 s on 4 vCPUs (AMD EPYC).", "Together these used 5.7 vCPU-minutes."]}}